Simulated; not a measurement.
{"series": "Films of ScGa3 (space group Pm-3m) with diffuse faces", "what_changes": "the face and the current's direction", "about": "These values are gathered from the members' own records, and the series may have further members that aren't given here. A pair of members is compared in the methods that have both. The methods disagree on it if two put it in opposite orders, each by more than any stated margin, and it's otherwise too close to tell if one is within that margin. Signs are counted likewise. A percentage is null where the mean size is within the margin. Agreement between methods doesn't show that they're right.", "quantities": [{"quantity": "the resistivity at 10 nm and 295 K, in µΩ cm", "methods_and_checks": ["Plane-wave PAW DFT, on perfect crystals, each at its functional's own 0 K lattice. Each film or square line is a flawless single crystal at 295 K, with the bulk's bands, and with walls that are assumed to scatter every electron diffusely. Grain boundaries, liners, surface states and confinement are left out, so the narrowest widths only show that model's limit. It's solved in the relaxation-time approximation, in which each state takes the transport time of the nearest patch of the Fermi surface in the bulk's full Boltzmann solution for scattering by phonons. A mean is over 192 evenly spread orientations, as for long grains in series. This model passed its lab check on elemental metals' films. With diffuse faces the main method differed from 16 measured rises in resistivity of thin single-crystal films, of 6 elemental metals and nearly all from one laboratory, by 39% on average (12 too low), where our limit for passing is 50%, and gave about half of the one magnet's. It differed from 12 less certain values by a factor of 1.5 on average. An earlier study of this model missed a stricter limit on more films. Lines are unchecked. No compound has a firm check. The indices count a conventional cell whose a, b and c are 4.07, 4.07 and 4.07 Å."], "members": [{"member": "(001), with the current along [100]", "r²SCAN": 17.3, "PBEsol": 16.6, "RPBE": 18.8}, {"member": "(001), with the current at right angles to [100]", "r²SCAN": 17.3, "PBEsol": 16.6, "RPBE": 18.8}, {"member": "(110), with the current along [001]", "r²SCAN": 17.8, "PBEsol": 17.1, "RPBE": 19.2}, {"member": "(110), with the current at right angles to [001]", "r²SCAN": 16.6, "PBEsol": 15.8, "RPBE": 18.2}, {"member": "(111), with the current along [10-1]", "r²SCAN": 16.4, "PBEsol": 15.7, "RPBE": 18.1}, {"member": "(111), with the current at right angles to [10-1]", "r²SCAN": 16.4, "PBEsol": 15.7, "RPBE": 18.1}], "agreement": {"margin": 0.2, "all methods": {"on_each_member's_sign": {"agree": 6, "disagree": 0}, "on_each_pair's_order": {"agree": 11, "disagree": 0, "too_close_to_tell": 4}}, "PBEsol against r²SCAN": {"on_each_member's_sign": {"agree": 6, "disagree": 0}, "on_each_pair's_order": {"agree": 11, "disagree": 0, "too_close_to_tell": 4}, "mean_difference": -0.717, "mean_absolute_difference_as_percent_of_the_mean_size": 4.2, "mean_absolute_difference_in_changes_between_members_as_percent_of_their_mean_size": 4.8}, "RPBE against r²SCAN": {"on_each_member's_sign": {"agree": 6, "disagree": 0}, "on_each_pair's_order": {"agree": 11, "disagree": 0, "too_close_to_tell": 4}, "mean_difference": 1.57, "mean_absolute_difference_as_percent_of_the_mean_size": 9.2, "mean_absolute_difference_in_changes_between_members_as_percent_of_their_mean_size": 21.2}}}]}